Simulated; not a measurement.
{"formula": "La4SbS3", "space_group": "Pmmm", "property": "electric field gradients and quadrupole couplings", "method": {"name": "r²SCAN+rVV10", "program": "dft", "known_error": "In our tests on 74 crystals, 83 quadrupole couplings of various elements lay typically 10% from the measured ones, and within 25% four times in five, though small ones can be far off."}, "notes": ["The gradients are for atoms at rest. Vzz is the tensor's principal value of largest size. A coupling is the size of eQVzz/h, for the isotope's tabulated quadrupole moment Q (Stone, IAEA, INDC(NDS)-0833, 2021). A site's number counts its element's sites in the structure's order.", "Spin–orbit coupling is left out, which can move the gradients at and beside Sb. In our tests it moved some heavy elements' by next to nothing, and Bi's in Bi₂Se₃ by over half."], "structure": {"cell": {"a": 4.263, "b": 6.077, "c": 8.56}, "sites": [["La", "1a", 0, 0, 0], ["La", "1c", 0, 0, 0.5], ["La", "2t", 0.5, 0.5, 0.2694], ["Sb", "1e", 0, 0.5, 0], ["S", "1g", 0, 0.5, 0.5], ["S", "2s", 0.5, 0, 0.2532]], "relaxed_in": "r²SCAN+rVV10", "starting_structure": "a calculated one from the Alexandria database"}, "values": {"sites": {"La1": {"Vzz_1e21_V_per_m2": -11.9, "asymmetry": 0.11, "isotope": "139La", "quadrupole_coupling_size_MHz": 59.5, "highest_NQR_line_MHz": 12.7}, "La2": {"Vzz_1e21_V_per_m2": 3.01, "asymmetry": 0.49, "isotope": "139La", "quadrupole_coupling_size_MHz": 15.0, "highest_NQR_line_MHz": 3.13}, "La3": {"Vzz_1e21_V_per_m2": 6.55, "asymmetry": 0.28, "isotope": "139La", "quadrupole_coupling_size_MHz": 32.6, "highest_NQR_line_MHz": 6.94}, "Sb": {"Vzz_1e21_V_per_m2": -2.26, "asymmetry": 0.08, "Vzz_axis": "along b (towards a neighbouring La)", "isotope": "121Sb", "quadrupole_coupling_size_MHz": 29.7, "highest_NQR_line_MHz": 8.89}, "S1": {"Vzz_1e21_V_per_m2": 2.04, "asymmetry": 0.28, "isotope": "33S", "quadrupole_coupling_size_MHz": 3.42, "highest_NQR_line_MHz": 1.73}, "S2": {"Vzz_1e21_V_per_m2": -0.09, "asymmetry": 0.17, "isotope": "33S", "quadrupole_coupling_size_MHz": 0.148, "highest_NQR_line_MHz": 0.075}}}, "ground_state": {"method": "r²SCAN+rVV10", "program": "dft", "energy_above_hull_meV_per_atom": 62, "magnetic_order": "none"}, "notes_on_the_results": {"notes": ["By Löwdin's projections, Sb's p orbital along the axis of Vzz holds 1.27 electrons, and the two across it 1.28 each on average. These counts move charge from anions to cations, so they compare only between sites with like neighbours, and to about 0.03 electron. In our tests an imbalance of under 0.2 electron followed the gradient poorly.", "At La1, La2, La3, S1 and S2, a coarser mesh of k-points may change the gradient by up to a quarter, or by 0.04 × 10²¹ V/m² where it is small."]}, "run_times": {"this_property": ["r²SCAN+rVV10 single point with electric field gradients, 2 runs (8 atoms): 12 s (880 k-points) and 18 s (1,764 k-points) on 16 vCPUs (AMD EPYC).", "r²SCAN+rVV10 single point (8 atoms, 384 k-points): 40 s on 4 vCPUs (AMD EPYC).", "Together these used 11 vCPU-minutes."]}}